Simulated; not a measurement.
{"formula": "AlF3", "space_group": "R-3c", "property": "band gap's change with temperature", "method": {"name": "the non-adiabatic theory of Allen, Heine and Cardona, with r²SCAN's electrons and harmonic phonons from displaced atoms in a supercell", "program": "VASP 6.6.1, with our DFT code for the Born charges and the electronic permittivity; UPET 0.3.1 for the learned potentials; phonopy 4.13.0 to test the phonons; and our own scripts for the force constants, the longest polar waves and Fröhlich's estimate", "known_error": "In our tests on tetrahedral group IV, III–V and II–VI semiconductors, 12 slopes near 300 K were typically 12% off measurement, mostly too gentle, and 15 zero-point shifts 40% off (most against the values in Miglio et al., arXiv:2011.12765), mostly too large in size, but other crystals may err far more: in LiH the method missed nearly all of the gap's measured fall from 0 to 300 K."}, "notes": ["Each shift, and each change of the cell, is from the static crystal, whose atoms are at rest. A band edge's shift is positive upward in energy. The edges' wave vectors are the ground state's, and a real or warm crystal may order its valleys otherwise. Excitons, spin–orbit coupling and the phonons' anharmonicity are left out.", "The phonons were calculated in one supercell, of 96 atoms and with one wave vector for its electrons, and interpolated to a mesh of 20×20×20, with a correction for longer polar waves.", "A broadening of the levels by 20 meV leaves the polar phonons' part of the slope unsure by about 20%, and usually too steep.", "Fröhlich's binding, αħω, is what the field of the polar phonons alone would give a carrier at its band edge, and is only for comparison. Its mass is the square of the mean of √m over directions and over the edge's bands, a polar phonon's energy from the edge.", "The remaining notes are on the crystal's structure and ground state.", "The gap of a halide in r²SCAN is typically 25 to 35% too narrow, by our tests."], "caution": "Some of these results are doubtful; see the notes after them.", "values": {"slope_at_300_K_meV_per_K": null, "zero_point_shift_meV": null, "shift_at_300_K_meV": null, "change_from_0_to_300_K_meV": null, "band_gap_at_300_K_in_r²SCAN_eV": null, "by_vibrations_at_a_fixed_lattice": {"slope_at_300_K_meV_per_K": -1.05, "zero_point_shift_meV": -967, "shift_at_300_K_meV": -1124}, "valence_edge_at_a_fixed_lattice": {"at": "Γ", "slope_at_300_K_meV_per_K": 0.62, "zero_point_shift_meV": 656, "shift_at_300_K_meV": 748}, "conduction_edge_at_a_fixed_lattice": {"at": "Γ", "slope_at_300_K_meV_per_K": -0.43, "zero_point_shift_meV": -311, "shift_at_300_K_meV": -376}, "frohlich_coupling": {"hole": 9.2, "electron": 2.9}, "frohlich_binding_meV": {"hole": 760, "electron": 241}, "frohlich_mass_m_e": {"hole": 5.5, "electron": 0.55}, "mean_electronic_permittivity": 1.9, "mean_static_permittivity": 4.6, "mean_polar_phonon_meV": 82, "mean_phonon_meV": 49, "rms_displacement_along_one_axis_pm": {"F": {"0 K": 5.7, "300 K": 8.5}, "Al": {"0 K": 4.1, "300 K": 6.1}}}, "measured": ["Measured: static permittivity 6."], "structure": {"cell": {"a": 4.883, "c": 12.482}, "sites": [["Al", "6b", 0, 0, 0], ["F", "18e", 0.4134, 0, 0.25]], "relaxed_in": "r²SCAN", "starting_structure": "a measured one from the Crystallography Open Database"}, "ground_state": {"method": "r²SCAN", "program": "our DFT code", "energy_above_hull_meV_per_atom": 0, "band_gap_eV": 9.08, "magnetic_order": "none"}, "notes_on_the_results": {"notes": ["The crystal distorts, or has imaginary modes at rest or under a slight strain, in the learned potential PET-OMAD, which relaxes the structure in place of DFT.", "The thermal expansion is left out, since in the learned potential PET-MAD, which relaxes the structure in place of DFT, the crystal's phonons, averaged over its pulls and pushes, have an imaginary mode of 34i cm⁻¹.", "It may be unstable, or turn so under a slight strain, but a potential can also invent such a mode.", "Without the expansion there are no totals, and the values at a fixed lattice aren't those of a real crystal.", "Halving that mesh moves the shifts at 0 and 300 K by 5 and 6 meV, and the slope by 0.02 meV/K.", "A hole couples so strongly that it may well trap itself, which this theory leaves out.", "In VASP's runs for the vibrations, the gap between the wave vectors of the ground state's edges is 9.09 eV before any shift."]}, "run_times": {"this_property": ["Our DFT code, r²SCAN single point (8 atoms, 5×5×5 k-mesh): 2 s on 4 vCPUs (AMD EPYC).", "Our DFT code, r²SCAN DFPT permittivity and Born charges with their ground state (8 atoms, 5×5×5 k-mesh): 15 s on 4 vCPUs (AMD EPYC).", "The learned potential PET-OMAD, relaxation, and quasi-harmonic phonons in supercells (8-atom unit cell): 2.7 min on 4 vCPUs (AMD EPYC).", "The learned potential PET-MAD, relaxation, and quasi-harmonic phonons in supercells (8-atom unit cell): 3.7 min on 4 vCPUs (AMD EPYC).", "Our DFT code, r²SCAN single point with band energies, 3 runs (8 atoms, 5×5×5 k-mesh, bands at 16 k-points): 2 to 4 s each on 4 vCPUs (AMD EPYC), summing to 8 s."]}}